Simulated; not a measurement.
{"formula": "CoAg3Al6", "space_group": "P3m1", "property": "relaxed structure and formation energy", "method": {"name": "r²SCAN", "program": "dft", "known_error": "On alloys and other crystals with few anions or none in our tests, it missed measured formation enthalpies by 0.05 eV per atom and volumes by 1.5% on average. Its competing phases and elements may have used any of our builds. Put on one zero, their energies agreed within 0.13 meV per atom in nine of ten, but about one magnetic run in fifty ended in another state."}, "notes": ["A learned potential took the relaxation's first steps, and DFT finished it. No distortion of lower symmetry was looked for, except any that an order of spins or orbitals brings, so the crystal may be unstable against one.", "The hull is built from a list of measured and predicted phases of these elements, in the same method. Most of those were relaxed by a learned potential and then loosely by DFT, which in a few left the potential's cell as it was.", "In our tests the cohesive energies of 22 transition metals missed by 0.4 eV per atom on average, and a compound carries its elements' errors in proportion.", "The states at the Fermi level are averaged over about 0.1 eV.", "A label such as Ag1 counts that element's sites, in the structure's order.", "The formation energy is relative to ferromagnetic fcc Co (lower in r²SCAN than its usual form), fcc Ag and fcc Al.", "Our list of phases has no other structure of this formula, so none was compared.", "r²SCAN puts the magnetic metals Cr, Fe and Co too low in energy beside many of their compounds, so one that has been made can seem unstable, most of all where that element is among its competing phases. In our tests, the formation energies of CoSb, Co₂P, Zr₂Co, HfCo₂, FeGe, FeSi and Cr₃Si lay about 0.1 to 0.2 eV per atom above measured ones, but those of Pt's alloys with Cr or Fe (CrPt₃, FePt, FePt₃ and Fe₃Pt) lay about as far below."], "values": {"formation_energy_eV_per_atom": -0.107, "energy_above_hull_meV_per_atom": 75, "cohesive_energy_eV_per_atom": 3.6, "band_gap_eV": 0.0, "states_at_fermi_level_per_eV_per_atom": 0.18, "unenhanced_sommerfeld_coefficient_mJ_per_K2_per_mol_of_atoms": 0.43, "density_g_per_cm3": 5.52, "volume_Å3_per_atom": 16.37, "magnetic_order": "none", "dimensions_of_bonding": 3, "is_polar": true, "nearest_neighbours_Å": {"Co–Al": 2.36, "Ag–Al": 2.53}, "neighbours": {"Co": "8 Al at 2.36 to 2.65 Å and 3 Ag at 2.91 Å", "Ag1 and Ag3": "8 Al at 2.58 to 2.95 Å and 3 Ag at 3.02 Å", "Ag2": "8 Al (2 at 2.53, 3 at 2.63 and 3 at 2.78 Å) and 3 Co at 2.91 Å", "Al1": "1 Co at 2.47 Å, 4 Ag (1 at 2.62 and 3 at 2.63 Å) and 3 Al at 2.94 Å", "Al2": "1 Co at 2.36 Å, 4 Ag (3 at 2.74 and 1 at 2.95 Å) and 6 Al (3 at 2.82 and 3 at 3.19 Å)", "Al3": "5 Ag (1 at 2.53, 3 at 2.66 and 1 at 2.76 Å) and 6 Al (3 at 2.94 and 3 at 3.12 Å)", "Al4": "2 Ag at 2.53 and 2.58 Å, 3 Co at 2.65 Å and 6 Al (3 at 2.76 and 3 at 2.82 Å)", "Al5": "3 Co at 2.48 Å, 3 Al at 2.76 Å and 3 Ag at 2.78 Å", "Al6": "6 Ag (3 at 2.60 and 3 at 2.63 Å) and 6 Al (3 at 3.12 and 3 at 3.19 Å)"}, "lowest_mixture_of_other_formulas": [{"formula": "Co2Al9", "space_group": "P2_1/c", "share_of_atoms": 0.55, "formation_energy_eV_per_atom": -0.283, "structure_is_from": "the Materials Project"}, {"formula": "Ag3Al", "space_group": "R3", "share_of_atoms": 0.3, "formation_energy_eV_per_atom": -0.064, "structure_is_from": "the Materials Project"}, {"formula": "AgAl", "space_group": "Pmmn", "share_of_atoms": 0.15, "formation_energy_eV_per_atom": -0.043, "structure_is_from": "Alexandria"}], "energy_above_that_mixture_meV_per_atom": 75}, "structure": {"cell": {"a": 4.264, "c": 10.398}, "sites": [["Co", "1a", 0, 0, 0], ["Ag", "1a", 0, 0, 0.4895], ["Ag", "1b", "1/3", "2/3", 0.1496], ["Ag", "1b", "1/3", "2/3", 0.6581], ["Al", "1a", 0, 0, 0.2378], ["Al", "1a", 0, 0, 0.7732], ["Al", "1b", "1/3", "2/3", 0.3928], ["Al", "1b", "1/3", "2/3", 0.9059], ["Al", "1c", "2/3", "1/3", 0.0258], ["Al", "1c", "2/3", "1/3", 0.5776]], "relaxed_in": "r²SCAN", "before_relaxation": {"source": "a guess, made by putting other elements into another crystal's structure, and relaxing or resizing it with learned potentials", "space_group": "P3m1", "cell": {"a": 4.254, "c": 10.412}, "sites": [["Co", "1a", 0, 0, 0], ["Ag", "1a", 0, 0, 0.491], ["Ag", "1b", "1/3", "2/3", 0.1497], ["Ag", "1b", "1/3", "2/3", 0.6578], ["Al", "1a", 0, 0, 0.2375], ["Al", "1a", 0, 0, 0.775], ["Al", "1b", "1/3", "2/3", 0.3918], ["Al", "1b", "1/3", "2/3", 0.906], ["Al", "1c", "2/3", "1/3", 0.0268], ["Al", "1c", "2/3", "1/3", 0.5742]]}}, "notes_on_the_results": {"notes": ["The relaxed crystal is itself among the listed phases, one built by analogy with a form of CoCu₃Al₆.", "No lower state came from starting with parallel or opposed spins."]}, "run_times": {"relaxation_and_ground_state": ["The learned potential PET-OMat, first guess at the structure, which DFT may not use (10 atoms): 9 s on 4 vCPUs (Intel Xeon).", "r²SCAN single point, 7 runs (10 atoms): from 10 s (243 k-points, light settings) to 25 s (243 k-points, spin-polarised, light settings) on 4 vCPUs (Intel Xeon), summing to 2.2 min.", "r²SCAN single point, 3 runs (20 atoms, 128 k-points, spin-polarised, light settings): 16 to 39 s each on 16 vCPUs (Intel Xeon), summing to 91 s.", "r²SCAN relaxation, 2 runs (10 atoms): 11 s (243 k-points, 6 steps) and 15 s (576 k-points, 4 steps) on 16 vCPUs (Intel Xeon).", "r²SCAN single point with band energies (10 atoms, 243 k-points, bands at 192 k-points): 13 s on 16 vCPUs (Intel Xeon).", "Together these used 44 vCPU-minutes."]}}